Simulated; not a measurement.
{"formula": "MgCo3Al2", "space_group": "P4/mmm", "property": "Bader charges", "method": {"name": "r²SCAN, with Bader's analysis of the density", "program": "our DFT code", "known_error": "In our tests on over 100 crystals, our DFT code's and VASP's mean charges of an element differed by 0.01 e in the median, and by about 0.3 e at most, in perchlorates, where our DFT code's match a calculation with all the electrons."}, "notes": ["A Bader charge is not an oxidation state: in a salt it's usually smaller, and in an alloy it also counts how the atoms share the space.", "Our own script averages the atoms' charges, and gives any maximum of the density on a bond between two like atoms of a non-metal or metalloid to those atoms.", "Electrons between the atoms, as in an electride, count as an atom's unless the density has a maximum there.", "The remaining notes are on the crystal's structure and ground state.", "r²SCAN puts the magnetic metals Cr, Fe and Co too low in energy beside many of their compounds, so one that has been made can seem unstable, most of all where that element is among its competing phases."], "caution": "The crystal's structure or ground state is in some doubt; see the notes after the results.", "structure": {"cell": {"a": 2.861, "c": 8.811}, "sites": [["Mg", "1a", 0, 0, 0], ["Co", "1d", 0.5, 0.5, 0.5], ["Co", "2h", 0.5, 0.5, 0.1859], ["Al", "2g", 0, 0, 0.3374]], "relaxed_in": "r²SCAN", "starting_structure": "a calculated one from the Alexandria database"}, "values": {"mean_charges_e": {"Mg": 1.56, "Co": -1.83, "Al": 1.96}, "mean_basin_volumes_Å3": {"Mg": 5.1, "Co": 18.8, "Al": 5.3}}, "ground_state": {"method": "r²SCAN", "program": "our DFT code", "energy_above_hull_meV_per_atom": 111, "magnetic_order": "antiferromagnetic"}, "notes_on_the_results": {"notes": ["The remaining notes are on the crystal's structure and ground state.", "DFT often gives a metal weak moments that the real one lacks, so this one's may not be real."]}, "run_times": {"this_property": ["Our DFT code, r²SCAN single point with Bader charges (12 atoms, 576 k-points, spin-polarised): 35 s on 16 vCPUs (AMD EPYC)."]}}